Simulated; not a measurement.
{"formula": "AgBiS2", "space_group": "R-3m", "property": "Bader charges", "method": {"name": "r²SCAN+rVV10, with Bader's analysis of the density", "program": "our DFT code", "known_error": "In our tests on over 100 crystals, our DFT code's and VASP's mean charges of an element differed by 0.01 e in the median, and by about 0.3 e at most, in perchlorates, where our DFT code's match a calculation with all the electrons."}, "notes": ["A Bader charge is not an oxidation state: in a salt it's usually smaller, and in an alloy it also counts how the atoms share the space.", "Our own script averages the atoms' charges, and gives any maximum of the density on a bond between two like atoms of a non-metal or metalloid to those atoms.", "The values leave out spin–orbit coupling.", "The remaining notes are on the crystal's structure and ground state.", "A crystal with this formula and space group has been made, but this one began from another, predicted structure, and needn't have the same arrangement of atoms.", "r²SCAN+rVV10 puts Cu's and Ag's filled d levels too high, so such a compound's gap is typically 0.6 to 1.1 eV too narrow, and can close.", "With spin–orbit coupling a gap in r²SCAN+rVV10 is usually too narrow, so it needn't be nearer the real one than the gap without."], "values": {"mean_charges_e": {"Ag": 0.37, "Bi": 1.42, "S": -0.89}, "mean_basin_volumes_Å3": {"Ag": 31.7, "Bi": 21.8, "S": 29.3}}, "structure": {"cell": {"a": 4.104, "c": 23.031}, "sites": [["Ag", "3a", 0, 0, 0], ["Bi", "3b", 0, 0, 0.5], ["S", "6c", 0, 0, 0.1012]], "relaxed_in": "r²SCAN+rVV10", "starting_structure": "a calculated one from the Alexandria database"}, "ground_state": {"method": "r²SCAN+rVV10", "program": "our DFT code", "energy_above_hull_meV_per_atom": 101, "magnetic_order": "none"}, "notes_on_the_results": {"notes": ["The remaining notes are on the crystal's structure and ground state.", "The crystal lies 101 meV per atom above another structure of this formula, one from our own calculations in space group P3_121."]}, "run_times": {"this_property": ["Our DFT code, r²SCAN+rVV10 single point with Bader charges (4 atoms, 392 k-points): 9 s on 4 vCPUs (AMD EPYC)."]}}